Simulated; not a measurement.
{"formula": "TaNbCTe2", "space_group": "P3m1", "property": "Bader charges", "method": {"name": "r²SCAN+rVV10, with Bader's analysis of the density", "program": "our DFT code", "known_error": "In our tests on over 100 crystals, our DFT code's and VASP's mean charges of an element differed by 0.01 e in the median, and by about 0.3 e at most, in perchlorates, where our DFT code's match a calculation with all the electrons."}, "notes": ["A Bader charge is not an oxidation state: in a salt it's usually smaller, and in an alloy it also counts how the atoms share the space.", "Our own script averages the atoms' charges, and gives any maximum of the density on a bond between two like atoms of a non-metal or metalloid to those atoms.", "Electrons between the atoms, as in an electride, count as an atom's unless the density has a maximum there.", "The values leave out spin–orbit coupling."], "values": {"mean_charges_e": {"Ta": 1.6, "Nb": 1.44, "C": -1.95, "Te": -0.55}, "mean_basin_volumes_Å3": {"Ta": 12.9, "Nb": 13.0, "C": 12.6, "Te": 30.2}}, "structure": {"cell": {"a": 3.419, "c": 9.775}, "sites": [["Ta", "1a", 0, 0, 0], ["Nb", "1b", "1/3", "2/3", 0.2261], ["C", "1c", "2/3", "1/3", 0.1091], ["Te", "1a", 0, 0, 0.4326], ["Te", "1b", "1/3", "2/3", 0.7943]], "relaxed_in": "r²SCAN+rVV10", "starting_structure": "a calculated one from the Open Quantum Materials Database"}, "ground_state": {"method": "r²SCAN+rVV10", "program": "our DFT code", "energy_above_hull_meV_per_atom": 25, "magnetic_order": "none"}, "run_times": {"this_property": ["Our DFT code, r²SCAN+rVV10 single point with Bader charges (5 atoms, 900 k-points): 31 s on 4 vCPUs (AMD EPYC)."]}}